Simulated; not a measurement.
{"formula": "Sr3AlSbO7", "space_group": "I4mm", "property": "large polarons", "method": {"name": "r²SCAN, by Fröhlich's model and Feynman's solution of it, from the band masses, the Born charges and the vibrations at Γ", "program": "dft", "known_error": "In our tests on six simple semiconductors and halides, the electrons' coupling lay within 20% of the value that follows from measurements in five (listed by Devreese, arXiv:cond-mat/0004497) and was half of it in CuCl (whose measured phonon we took from memory), and holes, edges of d or f bands and compounds of Pb, Bi or Po weren't tested."}, "notes": ["Spin–orbit coupling is left out. Where an edge is made of the levels of Sb, other than s levels, it can change that carrier's mass severalfold, and the other values change with the mass.", "Masses are in electron masses, at the polar phonons' energy from each band edge, and α is the Fröhlich coupling. The model leaves out short-range forces, which can trap a carrier whatever its α.", "Here k is in the reciprocal vectors of the cell that is given.", "The remaining notes are on the crystal's structure and ground state.", "The gap in r²SCAN is typically 20 to 30% too narrow, by our tests."], "caution": "Some of these results are doubtful; see the notes after them.", "structure": {"cell": {"a": 3.881, "c": 20.922}, "sites": [["Sr", "2a", 0, 0, 0], ["Sr", "2a", 0, 0, 0.1633], ["Sr", "2a", 0, 0, 0.3734], ["Al", "2a", 0, 0, 0.5749], ["Sb", "2a", 0, 0, 0.7774], ["O", "2a", 0, 0, 0.4859], ["O", "2a", 0, 0, 0.6859], ["O", "2a", 0, 0, 0.8732], ["O", "4b", 0, 0.5, 0.0837], ["O", "4b", 0, 0.5, 0.2829]], "relaxed_in": "r²SCAN", "starting_structure": "a calculated one, made by putting other elements into a structure from the Materials Project or the Crystallography Open Database and relaxing it with the learned potential PET-OMat"}, "values": {"electron_frohlich_coupling": 2.48, "electron_polaron_binding_meV": 156, "electron_polaron_mass_m_e": 0.94, "hole_frohlich_coupling": 4.43, "hole_polaron_binding_meV": 285, "hole_polaron_mass_m_e": null, "mean_longitudinal_polar_phonon_meV": 61}, "ground_state": {"method": "r²SCAN", "program": "dft", "energy_above_hull_meV_per_atom": 50, "magnetic_order": "none"}, "notes_on_the_results": {"notes": ["ε∞ is 3.62 and ε₀ is 15.6, and 1/ε∞ − 1/ε₀, as a mean over directions, is 0.212. The longitudinal polar modes that screen most lie between 29 and 107 meV. One mean stands for them only roughly.", "Electrons, at Γ: the conductivity mass is 0.55, and α uses ⟨√m⟩² = 0.58. Summed over the polar modes, α is 2.48, and with a mean phonon of 61 meV the length √(ħ/2mω) is 10.4 Å. The polaron is bound by 156 meV, and its mass is 0.94.", "Holes, at the zone-boundary point k = (0.5, 0.5, 0): the conductivity mass is 1.4, and α uses ⟨√m⟩² = 1.9. Summed over the polar modes, α is 4.43, and with a mean phonon of 60 meV the length √(ħ/2mω) is 5.8 Å. The polaron is bound by 285 meV, and its mass is 12. With the band's anisotropy, the coupling is taken to add to the polaron's mass as α = 6.31 would in a round band. By direction and band, the masses run from about 0.88 to 18 or more, so one mass stands for them only roughly. The polaron's mass counts as no value, since at so strong a coupling it rises steeply with any error in α, and the carrier may trap itself."]}, "run_times": {"this_property": ["r²SCAN DFPT Γ-point phonons, permittivity and Born charges with their ground state (12 atoms, 100 k-points, further k-points of its own for the field's response): 49 s on 16 vCPUs (Intel Xeon).", "r²SCAN single point with band energies, 2 runs (12 atoms, 72 k-points): 19 s (bands at 42 k-points) and 20 s (bands at 49 k-points) on 4 vCPUs (Intel Xeon).", "Together these used 16 vCPU-minutes."]}}